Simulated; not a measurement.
{"formula": "Sr2ZnSn2OS6", "space_group": "P-42_1m", "property": "the gap, split-off energies, and Rashba and valley splittings of an insulator", "method": {"name": "a study of the band edges with spin–orbit coupling, starting from the crystal as relaxed in r²SCAN", "program": "dft", "settings": {"functional": "r2SCAN"}, "run_in": "r²SCAN with spin–orbit coupling", "as_run": ["The DFT code calculated the crystal again in r²SCAN with spin–orbit coupling, self-consistently and with no atom moved."], "in_general": "The DFT code finds the band edges self-consistently with spin–orbit coupling, on the ground state's structure. A Rashba or other linear coefficient is half the slope at which the spins' branches part, from where time reversal joins them. In r²SCAN, split-off energies lie typically 5% under the measurements in Carrier and Wei (arXiv:cond-mat/0403409). One giant Rashba splitting matches Sakano's photoemission (arXiv:1205.3005). The gaps are too narrow. The DFT code gives the levels and spins. Our own scripts take their differences and slopes, and take the crystal field out of a split-off energy by Hopfield's model."}, "notes": ["The DFT code calculated the crystal again in r²SCAN with spin–orbit coupling, self-consistently and with no atom moved."], "values": {"band_gap_with_spin–orbit_coupling_in_r²SCAN_in_eV": 2.48, "split-off_energy_of_the_valence_edge_in_r²SCAN_in_eV": null, "spin_splitting_at_the_valence_edge_in_r²SCAN_in_meV": 0, "linear_coefficient_of_the_valence_edge's_spin_splitting_in_r²SCAN_in_eV_Å": null, "share_of_Rashba's_pattern_in_the_valence_edge's_spins_in_r²SCAN_in_%": null, "share_of_the_valence_edge's_spins_on_one_axis_in_r²SCAN_in_%": null, "overall_share_of_the_valence_edge's_spins_on_one_axis_in_r²SCAN_in_%": null, "split-off_energy_of_the_conduction_edge_in_r²SCAN_in_eV": null, "spin_splitting_at_the_conduction_edge_in_r²SCAN_in_meV": 0, "linear_coefficient_of_the_conduction_edge's_spin_splitting_in_r²SCAN_in_eV_Å": 0.0, "share_of_Rashba's_pattern_in_the_conduction_edge's_spins_in_r²SCAN_in_%": 0, "share_of_the_conduction_edge's_spins_on_one_axis_in_r²SCAN_in_%": null, "overall_share_of_the_conduction_edge's_spins_on_one_axis_in_r²SCAN_in_%": null, "valley_splitting_of_the_valence_edge_in_r²SCAN_in_meV": 0}, "structure": {"cell": {"a": 9.702, "c": 6.367}, "sites": [["Sr", "4e", 0.1569, 0.6569, 0.4906], ["Zn", "2a", 0, 0, 0], ["Sn", "4e", 0.3669, 0.8669, 0.931], ["O", "2c", 0, 0.5, 0.2094], ["S", "4e", 0.3662, 0.8662, 0.2978], ["S", "8f", 0.0631, 0.1635, 0.2489]], "relaxed_in": "r²SCAN", "starting_structure": "a measured one from the Crystallography Open Database"}, "notes_on_the_results": {"notes": ["Band gap with the coupling: 2.48 eV, indirect, from M to Γ, against 2.47 eV without it. At the conduction edge's k-point the direct gap is only 16 meV wider.", "Without the coupling, neither edge is a threefold level that lies clear of the other bands, so no split-off energy is given.", "Spins at the valence edge: the band's two branches lie within 1 meV of each other. At M the level is fourfold, or nearly, so no one linear coefficient describes it.", "Spins at the conduction edge: the band's two branches lie within 1 meV of each other. Near Γ they have no splitting that is linear in k, or one with a coefficient under 0.05 eV Å."]}, "run_times": {"this_calculation": ["r²SCAN+SOC single point with band energies (24 atoms, 16 k-points, with a search for the band edges over many further k-points): 1.7 min on 16 vCPUs (AMD EPYC)."]}}